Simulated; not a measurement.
{"material": "amorphous Al₈₀Si₂₀ oxynitride with 50% N", "nominal_atomic_percent": {"Al": 35.09, "N": 28.07, "O": 28.07, "Si": 8.77}, "how_its_cells_were_made": "The learned potential PET-MAD-S 1.6 cooled 6 melts of about 99 atoms (starting temperature 3900 to 4400 K) at 85 to 96 K/ps, with its pressure corrected to DFT's, to 45% of their starting temperature, and then to 300 K in a few ps. VASP, in r²SCAN+rVV10 without spin, then relaxed each glass's atoms and volume at 0 K. Springs kept the hot anions from pairing. So fast a quench leaves more disorder than a real glass has, and the composition may really crystallise or unmix.", "cells": 6, "density": {"method": "The volume that VASP's r²SCAN+rVV10 gave after the learned potential's quench.", "known_error": "It was 4% from the measured density (root mean square) in 45 oxide glasses and dense films.", "g_per_cm3": 3.04}, "thermal_conductivity": {"method": "Calculated by the harmonic theory of Allen and Feldman, in r²SCAN+rVV10 without spin, by our plane-wave PAW DFT code. That relaxed each cell's atoms again at its volume, to 0.003 eV/Å, and found its force constants by perturbation theory, at 500 eV and Γ. They were interpolated to 4×4×4 wavevectors, with the long-ranged forces of the Born charges. A mode's diffusivity sums its couplings to the others by the heat flux, and we gave that sum's delta function a Gaussian's standard deviation of 1.6 to 1.7 meV, which is four spacings of the lower half of the modes. The modes have Bose–Einstein statistics, and the structure is frozen at every temperature. Anharmonicity, the long free paths of sound waves, any electrons' heat and a film's interfaces are left out.", "known_error": "It usually reads low, and it failed its check on films. For about 55 bulk oxide glasses at room temperature, it gave a median 0.8 of the measured value, and 0.65 to 1.1 for eight in ten. About a quarter of those were measured as diffusivities, which we multiplied by our own heat capacities. For 19 oxide and nitride films the median was 0.8 too, but that range was 0.5 to 1.6, and it predicted the changes between one laboratory's films no better than assuming none. In–Zn and In–Ga–Zn oxides read 0.45 to 0.75, and no oxide of Hf or Zr could be checked. Other temperatures are nearly unchecked, and the cold values can be much lower still, as Si₃N₄'s was at 100 K.", "numerical_tests": "In tests on three to fourteen oxide cells each, other k-points, a higher cutoff or HSE06 moved the value at 300 K by under 2%. Twice the atoms moved Al₂O₃'s by 2%, and SiO₂'s by −1 ± 8%. VASP's force constants, with our own sum, agreed within 3% in two cells.", "cautions": ["Some of these results are doubtful; see the notes after them."], "at_300_k_w_per_m_k": 1.45, "its_standard_error_over_the_cells": 0.02, "by_cell_at_300_k_w_per_m_k": {"1": 1.53, "2": 1.37, "3": 1.51, "4": 1.43, "5": 1.44, "6": 1.43}, "thermal_diffusivity_at_300_k_mm2_per_s": 0.632, "by_temperature_w_per_m_k": {"100 K": 0.542, "150 K": 0.874, "200 K": 1.13, "250 K": 1.31, "300 K": 1.45, "400 K": 1.63, "500 K": 1.73, "600 K": 1.79}, "notes_on_the_results": {"cautions": ["In cell 1, the Bragg reflections are near or over our limit for a glass, so there may be some crystalline order.", "In every cell, halving or doubling the Gaussian changes the value at 100 K by 11 to 16%."]}}, "minimum_thermal_conductivity": {"method": "Cahill and Pohl's formula, for comparison, with the speeds of sound from Voigt's averages of VASP's r²SCAN+rVV10 elastic constants. For those a learned potential proposed how the ions follow a strain.", "known_error": "For about 75 oxides and nitrides, the value at 300 K was a median 1.0 times the measured one, and 0.7 to 1.6 for eight in ten. Such cells' Young's moduli average about a fifth under the measured ones, so the speeds are probably a tenth low.", "longitudinal_and_transverse_speeds_km_per_s": [8.82, 4.98], "at_300_k_w_per_m_k": 1.5, "at_high_temperature_w_per_m_k": 2.1}, "thermodynamics": {"method": "Our harmonic sums over the same r²SCAN+rVV10 modes of our DFT code, at constant volume.", "known_error": "They weren't checked against measurements. They leave out anharmonicity, expansion, the glass transition and the configurational entropy.", "heat_capacity_j_per_g_k": {"100 K": 0.2, "150 K": 0.368, "200 K": 0.521, "250 K": 0.651, "300 K": 0.756, "400 K": 0.905, "500 K": 0.997, "600 K": 1.06}, "vibrational_entropy_at_300_k_j_per_k_and_mole_of_atoms": 12.1, "zero_point_energy_mev_per_atom": 96.6}, "vibrations": {"method": "Our sums over the same harmonic r²SCAN+rVV10 modes and Allen–Feldman diffusivities of our DFT code, with the cells pooled. A participation ratio is 1 where all atoms share a mode's energy equally.", "known_error": "They weren't checked against measurements. In four cells of various glasses, VASP's wavenumbers agreed within about 5 cm⁻¹ (root mean square). So small a cell describes the lowest band poorly, and overstates a localised mode's participation ratio.", "columns": ["per cent of the modes", "their mean diffusivity in mm²/s", "per cent of the conductivity at 300 K", "their mean participation ratio at Γ", "per cent of the infrared intensity at Γ, by the Born charges of every cell"], "by_wavenumber_per_cm": {"0 to 100": [1.3, 2.198, 7.5, 0.28, 0.2], "100 to 200": [9.2, 0.876, 19.8, 0.45, 1.5], "200 to 300": [14.2, 0.764, 24.7, 0.47, 3.3], "300 to 400": [14.2, 0.68, 19.7, 0.48, 5.7], "400 to 500": [11.6, 0.582, 12.0, 0.47, 8.2], "500 to 600": [11.6, 0.442, 7.6, 0.43, 11.6], "600 to 700": [11.0, 0.308, 4.1, 0.37, 19.8], "700 to 800": [9.8, 0.237, 2.2, 0.26, 22.8], "800 to 900": [8.1, 0.239, 1.5, 0.22, 13.3], "900 to 1000": [5.2, 0.215, 0.7, 0.14, 6.7], "1000 to 1100": [3.1, 0.182, 0.3, 0.07, 5.6], "1100 to 1200": [0.7, 0.131, 0.0, 0.03, 1.3]}}, "dielectric_response": {"method": "Perturbation theory in r²SCAN+rVV10 by our DFT code, on a shifted 2×2×2 mesh, with the ions' part from the harmonic modes at Γ. One soft mode can dominate that part in a cell, so these are medians over every cell.", "known_error": "These weren't themselves checked against measurements. In 356 oxide cells both constants were a median 2% above those of a method in VASP, whose static constant erred by about 25% against measured oxides. That one was 1.6 to 1.8 times too high for five of nine films with much La or Zr, and only 0.4 to 0.6 of the four highest measured constants, those of Nb₂O₅, SrTa₂O₆, LaLuO₃ and a bismuth borate.", "electronic_dielectric_constant": 3.48, "static_dielectric_constant": 9.06, "mean_born_charges_e": {"Al": 2.69, "N": -2.32, "O": -2.01, "Si": 3.06}}, "run_times": ["r²SCAN+rVV10 relaxation, perturbation theory with a field and Allen–Feldman sums in our DFT code, 6 runs (98 to 105 atoms): 299 to 458 s each on 16 vCPUs (AMD EPYC)."]}